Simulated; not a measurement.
{"step": "Ni(CO)3* → Ni(CO)2* + CO*", "face": "NiSi₂(111)", "about": "Part of a network of reactions for the thermal atomic layer deposition of NiSi2 on itself. The slab was cut from the crystal at rev-vdW-DF2's lattice (a = 5.437 Å), and is 10.9 Å thick, with its lowest 50% of atoms held and Si outermost. In rev-vdW-DF2 it had the lowest surface energy of 18 endings of 9 low-index faces that aren't polar, each in its smallest cell, at chemical potentials midway between those of the film's equilibria with its two neighbouring solids. In rev-vdW-DF2's tests of this slab with Cl, CO and an adatom, a finer k-mesh than the energies' moved an energy of adsorption by up to 0.02 eV (2.5%), a wider cell (where the site was the same) by 0.009 eV (1.1%), and more held layers by 0.01 eV (1.2%), where the percentages are of those energies' mean size.", "method": "Plane-wave PAW DFT in our DFT code. rev-vdW-DF2 made the structures and vibrations, from starts that learned potentials proposed, and r²SCAN+rVV10, optB88-vdW and RPBE are single points on those structures. optB88-vdW is close kin to rev-vdW-DF2, so their agreement shows little, and RPBE has no dispersion, so it binds large fragments too weakly. A star marks what is adsorbed. Each fragment is alone in its cell on a clean face, where a film that grows is crowded and rough. Energies are electronic, with no zero-point energy unless they say so. The slab is Ni36Si72, with its lowest 54 atoms held, in a cell of 1.15 nm² by 27.5 Å, with a dipole correction. Its k-mesh is 2×2 shifted for structures and 3×3 shifted for energies, which are extrapolated from a Gaussian smearing of 0.2 eV. Each energy had a search for lower electronic states. rev-vdW-DF2's also tested for a magnet, and the other methods have spin only where it found one. Wavenumbers are with the slab held still, so by the reduced mass the stretch of a bond to one of its atoms is too low, by up to about half where that atom is much the lighter. Reactants and products are each at their lowest found, and apart, from runs that aren't among those timed here. Atoms count as bonded within 1.22 times the sum of their covalent radii plus 0.1 Å, and hollows of different stacking aren't told apart.", "search": "The learned potential PET-MAD began 18 scans and 40 guesses with the bonds half made, and refined the lowest, which it also tried at 24 other places. Another learned potential climbed from 32 copies of the lowest tops. DFT tried 3 of the lowest paths, and a lower one may exist. Moves between sites and conformers are taken to be faster than the step. One calculator jumped between all these structures, which is the likely cause of any warning on its trajectory's energy.", "known_errors": ["Against 15 barriers of small molecules on Ru, Rh, Ir and NiAl, derived from measurements (three are those of functionals that match molecular beams, one of them RPBE), the mean absolute error was 0.41 eV (46% of the mean size) in rev-vdW-DF2, 0.50 (55%) in r²SCAN+rVV10, 0.35 (39%) in optB88-vdW and 0.16 (18%) in RPBE. On average rev-vdW-DF2 put the 7 from the gas 0.56 eV (77%) too low, the 5 splittings on the surface 0.29 eV (31%) too low and the 3 recombinations 0.28 eV (22%) too high. In rev-vdW-DF2, 29 differences between them of over 0.2 eV (0.87 on average) were 58% off, and 86% had the right sign. So rev-vdW-DF2 missed our pass mark (0.2 eV and 25%, with differences under 50% off and 85% right in sign). RPBE met it. Trends between faces are barely tested. No measured case had a halogen, a precursor or a large ligand, or was on Mo or a silicide.", "In all 26 whole reactions that were checked against tabulated enthalpies (of metal halides, carbonyls and RuO₄), all four methods put the way from the gaseous precursor to the film too far uphill, by a mean 1.6 to 1.9 eV a molecule (47% to 57% of the mean size). Their spread doesn't show this error, and how it's shared among the steps is unknown.", "A random 162 steps were searched again on PET-MAD alone, about three times as hard and from another seed. In rev-vdW-DF2 its top was over 0.1 eV lower (about 14% of a typical barrier) in 24, and that much higher in 11. Only 10 of the lower ones were converged saddles that lead to the products, and those were at most 0.5 eV lower.", "As a test of the program alone, VASP made r²SCAN+rVV10 single points on the same structures for 1099 steps of smaller fragments without spin. Its barriers differed from our DFT code's by a mean 0.004 eV (0.6% of their mean size), and by at most 0.03."], "outcome": "The top is a saddle that was converged on DFT's forces, with a negative curvature along its mode. DFT relaxations from its two sides gave the structures before and after it. Those could stop at 0.05 eV/Å, so either may be a shelf and no true minimum.", "top_above_the_reactants_eV": {"rev-vdW-DF2": 0.28, "r²SCAN+rVV10": 0.36, "optB88-vdW": 0.26, "RPBE": 0.24, "range": "0.12 eV, 42% of their mean size (0.10 eV without RPBE)"}, "reaction_energy_eV": {"rev-vdW-DF2": 0.33, "r²SCAN+rVV10": 0.37, "optB88-vdW": 0.31, "RPBE": 0.21, "range": "0.16 eV, 52% of their mean size (0.06 eV without RPBE)", "signs": "agree"}, "rates": {"about": "By transition-state theory, at kT/h over the highest in free energy of the top and the two sides, with no tunnelling, diffusion or count of equivalent paths. Where two fragments meet, a constant is per site, and is to be multiplied by both coverages. The adsorbate's atoms vibrate harmonically on a rigid slab, with imaginary modes and those under 50 cm⁻¹ raised to that, which understates the entropy of what is loosely bound.", "°C": [200, 300, 400], "forward": {"rev-vdW-DF2_zero_point_change_to_the_top_eV": -0.02, "rev-vdW-DF2_prefactor_over_the_top_at_300_°C_per_s": "1.7e+12", "log10_rate_constant_per_s": {"rev-vdW-DF2": [9.5, 10.0, 10.4], "r²SCAN+rVV10": [8.7, 9.3, 9.8], "optB88-vdW": [9.7, 10.2, 10.5], "RPBE": [9.9, 10.3, 10.6], "range": [1.2, 1.0, 0.8], "range_without_RPBE": [1.0, 0.9, 0.7]}}, "backward": {"rev-vdW-DF2_zero_point_change_to_the_top_eV": -0.01, "rev-vdW-DF2_prefactor_over_the_top_at_300_°C_per_s": "2.0e+12", "log10_rate_constant_per_s": {"rev-vdW-DF2": [13.0, 12.9, 12.8], "r²SCAN+rVV10": [12.6, 12.5, 12.5], "optB88-vdW": [13.0, 12.9, 12.8], "RPBE": [12.1, 12.1, 12.2], "range": [0.9, 0.8, 0.6], "range_without_RPBE": [0.4, 0.4, 0.3]}}}, "in_rev-vdW-DF2": {"apart": {"Ni(CO)3*": "Ni to 1 Ni and 3 Si", "Ni(CO)2*": "Ni to 1 Ni and 3 Si", "CO*": "C to 1 Si"}, "along_the_path": {"before": {"eV_against_the_top_on_the_structures_mesh": -0.04, "parting_Ni1–C2_Å": 2.15, "bonded": "Ni to 1 Ni and 2 Si; C to 1 Si"}, "top": {"eV_against_the_top_on_the_structures_mesh": 0.0, "parting_Ni1–C2_Å": 2.64, "bonded": "Ni to 1 Ni and 3 Si; C to 1 Si"}, "after": {"eV_against_the_top_on_the_structures_mesh": 0.0, "parting_Ni1–C2_Å": 2.98, "bonded": "Ni to 1 Ni and 3 Si; C to 1 Si"}}, "at_the_top": {"bonds_to_the_slab_Å": {"Ni1–Ni(s)": [2.47], "Ni1–Si(s)": [2.5, 2.5, 2.77], "C2–Si(s)": [2.15]}, "own_bonds_Å": {"C2–O3": 1.17, "Ni1–C4": 1.78, "C4–O5": 1.15, "Ni1–C6": 1.78, "C6–O7": 1.15}, "bader_charge_e": -0.5, "bader_charges_e": {"Ni1": 0.27, "C2": 0.68, "O3": -1.1, "C4": 0.92, "O5": -1.1, "C6": 0.92, "O7": -1.1}, "work_function_eV": {"clean": 4.74, "with_it": 5.03}, "d_band_centre_of_the_bonded_atoms_when_clean_eV": -2.67, "largest_move_of_a_slab_atom_Å": 0.24, "wavenumbers_cm-1": "26 30 45 50 59 86 93 98 161 190 311 324 341 354 408 471 485 495 1854 2003 2024", "structure_Å": "Ni1 0.00 0.00 1.51; C2 -2.27 1.31 1.85; O3 -2.48 1.44 2.99; C4 1.00 1.08 2.52; O5 1.65 1.70 3.24; C6 -0.43 -1.41 2.52; O7 -0.64 -2.28 3.24; Ni(s) 0.25 -0.15 -0.94; Si(s) -1.60 -1.20 0.01; Si(s) 2.06 -1.19 0.10; Si(s) 0.24 1.98 0.01; Si(s) -3.40 1.96 0.14"}}, "notes": ["In rev-vdW-DF2, optB88-vdW the top lies below the reactants or the products, so the barrier is only the rise to the higher of those."], "doubts": ["Some of these results are doubtful; see the notes after them."], "notes_on_the_results": {"doubts": ["On a rigid slab the saddle has no imaginary mode, so its lowest one is left out of the rates."]}, "run_times": ["a search for a fragment's poses with the learned potential PET-MAD (115 atoms): 2,028 s on 16 vCPUs (AMD EPYC).", "a search for a step's saddles with the learned potential PET-MAD (115 atoms): 2,848 s on 16 vCPUs (AMD EPYC).", "rev-vdW-DF2 search for a saddle and its ends in our DFT code, with the learned potential PET-MAD choosing the steps, 2 runs (115 atoms): 227 to 821 s each on 16 vCPUs (AMD EPYC).", "rev-vdW-DF2 relaxation of a slab in our DFT code (108 atoms): 33 s on 16 vCPUs (AMD EPYC).", "rev-vdW-DF2 single point on a slab in our DFT code, with a search for lower electronic states, 3 runs (108 to 115 atoms): 26 to 520 s each on 16 vCPUs (AMD EPYC).", "r²SCAN+rVV10 single point on a slab in our DFT code, with a search for lower electronic states, 2 runs (108 to 115 atoms): 128 to 171 s each on 16 vCPUs (AMD EPYC).", "optB88-vdW single point on a slab in our DFT code, with a search for lower electronic states, 2 runs (108 to 115 atoms): 47 to 56 s each on 16 vCPUs (AMD EPYC).", "RPBE single point on a slab in our DFT code, with a search for lower electronic states, 2 runs (108 to 115 atoms): 45 to 61 s each on 16 vCPUs (AMD EPYC).", "searches for saddles and their ends with a learned potential, and not DFT (115 atoms): 35 s on one shared H100.", "rev-vdW-DF2 force constants of an adsorbate by finite differences in our DFT code, 2 runs (115 atoms): 336 to 458 s each on 16 vCPUs (AMD EPYC)."]}